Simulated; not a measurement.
{"formula": "SrRh2Al3", "space_group": "Cmcm", "property": "plasma frequency and Fermi velocity", "method": {"name": "r²SCAN", "program": "The DFT code and BoltzTraP2 26.3.1", "known_error": "In our tests on 28 metals, its plasma frequencies missed the measured ones by 13% in the median and were mostly too high, most of all in the magnets Fe and FeSn, at 1.7 and 2.6 times the measured."}, "notes": ["BoltzTraP2 interpolated the bands from 1053 irreducible k-points. The sums over the Fermi surface are at 300 K, without spin–orbit coupling. The plasma frequency is Drude's, unscreened. All electrons are taken to have one mean free path λ, which isn't calculated. Correlations that make electrons heavier are left out."], "values": {"plasma_frequency_eV": 3.43, "rms_fermi_velocity_1e5_m_per_s": 4.87, "resistivity_times_mean_free_path_1e-16_ohm_m2": 21.6, "lowest_plasma_frequency_eV": 3.08, "highest_plasma_frequency_eV": 3.74, "resistivity_times_mean_free_path_along_best_axis_1e-16_ohm_m2": 18.3, "resistivity_times_mean_free_path_along_worst_axis_1e-16_ohm_m2": 26.4}, "structure": {"cell": {"a": 10.385, "b": 7.778, "c": 5.618}, "sites": [["Sr", "4c", 0, 0.1522, 0.25], ["Rh", "8e", 0.3041, 0, 0], ["Al", "4c", 0, 0.5624, 0.25], ["Al", "8g", 0.2013, 0.7771, 0.25]], "relaxed_in": "r²SCAN", "starting_structure": "a calculated one from the Alexandria database"}, "ground_state": {"method": "r²SCAN", "program": "dft", "energy_above_hull_meV_per_atom": 41, "magnetic_order": "none"}, "notes_on_the_results": {"notes": ["The plasma frequency is 3.74 eV along b, 3.45 along a and 3.08 along c, with a root mean square of 3.43. On their own k-mesh, these sums have 0.36 states per eV and atom at the Fermi level.", "The resistivity times λ is 18.3 × 10⁻¹⁶ Ω m² along b, 21.7 along a and 26.4 along c, with a harmonic mean of 21.6."]}, "run_times": {"this_property": ["r²SCAN single point with band energies, 7 runs (12 atoms, 192 k-points): from 8 s (bands at 173 k-points) to 28 s (bands at 1,053 k-points) on 16 vCPUs (AMD EPYC), summing to 1.9 min.", "BoltzTraP2, band interpolation and Boltzmann transport, 4 runs (12 atoms, 6 bands): from 4 s (64 irreducible k-points) to 8 s (1,053 irreducible k-points) on 4 vCPUs (AMD EPYC), summing to 20 s.", "Together these used 33 vCPU-minutes."]}}